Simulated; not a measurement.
{"formula": "La3IrO7", "space_group": "Cmcm", "property": "surface energy and band edges", "of": {"face": "(1 0 1)", "termination": "half a plane of O, with O at 0.52 Å and O at 0.82 Å beneath it as cut"}, "method": {"name": "r²SCAN on a slab", "program": "dft", "known_error": "We haven't tested such a face's values against measurement."}, "notes": ["The slab was started in the crystal's magnetic order, and no other was tried at the face.", "The surface stress is rough: in our test on one face of a metal, it went from 0.8 to 1.9 N/m with the mesh and the thickness.", "The moments are sizes, for each element's outermost atoms, however deep those lie. Each is within a sphere whose radius is about 0.4 of its atom's shortest bond, so a change in that bond at the face changes the value by that alone.", "The cut leaves half of one plane on each side, and a face that ends in a whole plane can have very different values.", "The cut breaks 13.8 La–O (2.41 to 2.59 Å) and 2.0 Ir–O (2.01 Å) bonds per nm², for the two new faces together.", "The slab's atoms weren't shaken in DFT, so any distortion that orders the orbitals at the face may have been missed. In our tests with a U on six faces whose ions have a choice of orbitals, shaking lowered two surface energies, by 12 and 23%.", "The slab is bare and stoichiometric. A learned potential (PET-OMat) chose its cut and starting positions, from which r²SCAN relaxed it, with its middle held. A reconstruction may have been missed.", "The remaining notes are on the crystal's structure and ground state.", "The ground state's band edges weren't searched for again with spin–orbit coupling, so its gap with that may be too wide. The ground state's two gaps alone don't show whether spin–orbit coupling has inverted the bands.", "The magnetic orders were compared without spin–orbit coupling, which is strong on Ir, and can change which is lowest.", "r²SCAN can choose the wrong magnetic order, or give one to a crystal that really has none."], "caution": "Some of these results are doubtful; see the notes after them.", "values": {"surface_energy_J_per_m2": 0.96, "ionisation_energy_eV": null, "electron_affinity_eV": null, "work_function_eV": 4.49, "tensile_surface_stress_averaged_over_directions_N_per_m": 0.8, "outer_atoms_move_out_from_slab_middle_A": {"O": -0.2}, "moment_within_spheres_of_topmost_atoms_μB": {"Ir": 1.07}, "their_moment_within_spheres_in_the_crystal_μB": {"Ir": 0.82}}, "structure": {"cell": {"a": 11.264, "b": 7.446, "c": 7.608}, "sites": [["La", "4a", 0, 0, 0], ["La", "8g", 0.2208, 0.3156, 0.25], ["Ir", "4b", 0, 0.5, 0], ["O", "4c", 0, 0.4112, 0.25], ["O", "8g", 0.1299, 0.031, 0.25], ["O", "16h", 0.1249, 0.3199, 0.542]], "relaxed_in": "r²SCAN", "starting_structure": "a calculated one from the Materials Project", "slab": {"atoms": 176, "thickness_A": 12.6, "surface_cell": {"a": 14.89, "b": 15.5, "gamma": 118.7}}}, "ground_state": {"method": "r²SCAN", "program": "dft", "energy_above_hull_meV_per_atom": 0, "magnetic_order": "antiferromagnetic"}, "notes_on_the_results": {"notes": ["The slab has next to no gap. That may be because its faces have states of their own, but also because its d or f electrons have filled other orbitals than in the crystal, so all its values are doubtful.", "A thicker slab gave no result, so no band edges are given, and its other values are from one thin slab alone. A run needed more time or memory than it was given.", "The values leave out spin–orbit coupling, which takes the crystal's gap from 0.26 to 0.35 eV, and can move both band edges. If it inverts the bands, the real face may have states that cross the gap.", "Another cut of this face gives 0.93 J/m², as the mean of its two sides.", "The remaining notes are on the crystal's structure and ground state.", "Without a U, the gap in r²SCAN of a compound with moments on an open d shell can be several times too narrow.", "By the formula's charges, its Ir has four 5d electrons, and in an octahedron spin–orbit coupling usually leaves such an ion with no moment (J = 0). So the real crystal may well have no moments on Ir, and no order of them. In our tests K₂OsBr₆ and Ba₂YIrO₆ kept their moments even with the coupling, though both are really non-magnetic (Warzanowski et al., doi:10.1103/PhysRevB.108.125120, 2023; and Hammerath et al., arXiv:1707.06027, 2017)."]}, "run_times": {"this_property": ["The learned potential PET-OMat, first guess at the structure, which DFT may not use (44 atoms): 13 s on 4 vCPUs (AMD EPYC).", "The learned potential PET-OMat, screening and relaxations of candidate slabs, 4 runs: from 3.0 min (at most 96 atoms, 1 face) to 12 min (at most 96 atoms, 5 faces) on 16 vCPUs, summing to 27 min.", "r²SCAN single point, 7 runs (spin-polarised): from 4.0 min (44 atoms, 336 k-points) to 1.7 h (264 atoms, 4 k-points, cell with vacuum) on 32 vCPUs, summing to 5.9 h.", "r²SCAN single point, 8 runs (spin-polarised): from 34 s (44 atoms, 44 k-points) to 2.2 h (132 atoms, 15 k-points, cell with vacuum) on 16 vCPUs, summing to 3.2 h.", "r²SCAN relaxation in a fixed cell, with its SCF unconverged (176 atoms, 4 k-points, spin-polarised, cell with vacuum, 4 steps): 2.8 h on 32 vCPUs (AMD EPYC).", "r²SCAN relaxation in a fixed cell, with its SCF unconverged (88 atoms, 8 k-points, spin-polarised, cell with vacuum): 57 min on 16 vCPUs (Intel Xeon).", "r²SCAN relaxation in a fixed cell, out of memory (176 atoms, 4 k-points, spin-polarised, cell with vacuum): 4 s on 32 vCPUs (AMD EPYC).", "r²SCAN relaxation in a fixed cell, 5 runs (spin-polarised, cell with vacuum): from 2.1 h (176 atoms, 4 k-points, 8 steps) to 9.3 h (264 atoms, 9 k-points, 8 steps) on 32 vCPUs, summing to 26 h.", "r²SCAN relaxation in a fixed cell, 3 runs (spin-polarised, cell with vacuum): from 18 min (44 atoms, 12 k-points, 9 steps) to 2.5 h (88 atoms, 30 k-points, 5 steps) on 16 vCPUs, summing to 4.7 h.", "r²SCAN single point with band energies, 2 runs (spin-polarised, cell with vacuum): 49 min (88 atoms, 64 k-points, bands at 20 k-points) and 3.5 h (264 atoms, 4 k-points, bands at 14 k-points) on 32 vCPUs.", "r²SCAN single point with band energies, 2 runs (44 atoms, bands at 1 k-point, spin-polarised): 15 s (12 k-points) and 63 s (36 k-points) on 16 vCPUs.", "r²SCAN single point, out of memory (264 atoms, 16 k-points, spin-polarised, cell with vacuum): 82 s on 32 vCPUs (Intel Xeon).", "r²SCAN relaxation in a fixed cell, unfinished (88 atoms, 8 k-points, spin-polarised, cell with vacuum): 6.3 h on 32 vCPUs (AMD EPYC).", "HSE06 single point with band energies (44 atoms, 12 k-points, bands at 2 k-points, spin-polarised): 17 min on 32 vCPUs (Intel Xeon).", "HSE06 single point (44 atoms, 9 k-points, spin-polarised, cell with vacuum): 86 min on 16 vCPUs (AMD EPYC).", "Together these used 1639 vCPU-hours.", "These runs were for 4 cuts of its faces together."]}}